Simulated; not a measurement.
{"series": "Ions by the loss of I from MI(CO)2, in the gas", "what_changes": "the central atom, M", "about": "These values are gathered from the members' own records, and the series may have further members that aren't given here. A pair of members is compared in the methods that have both. The methods disagree on it if two put it in opposite orders, each by more than any stated margin, and it's otherwise too close to tell if one is within that margin. Signs are counted likewise. A percentage is null where the mean size is within the margin. Agreement between methods doesn't show that they're right.", "quantities": [{"quantity": "the threshold at 0 K of dissociative attachment, with the electron on what is lost, in eV", "methods_and_checks": ["A threshold is the least energy that an electron has to bring for the parts at rest, with no barrier or resonance calculated, and a negative one means that the step gives out energy. Single points in PySCF, in a triple-zeta basis with diffuse functions (quadruple zeta for CCSD(T)), on ωB97X-D3(BJ) structures, with a shared spin–orbit shift and, unless the value is vertical, zero-point energy. A member may never have been made. Each ion has the lowest form that any start reached. Other isomers weren't searched for, and may lie lower. Thresholds of attachment aren't checked against measurements."], "members": [{"member": "e⁻ + MnI(CO)2 → Mn(CO)2 + I⁻", "note": "In the reference determinant of B2GP-PLYP-D3(BJ), MnI(CO)2 is a mixture of spins (⟨S²⟩ is 6.57, against 6.00 for a pure quintet), which makes B2GP-PLYP-D3(BJ) less sure. In the reference determinant of CCSD(T), Mn(CO)2 is a mixture of spins (⟨S²⟩ is 4.17, against 3.75 for a pure quartet), which makes CCSD(T) and B2GP-PLYP-D3(BJ) less sure.", "ωB97M-V": 0.31, "PBE0-D3(BJ)": -0.02, "r²SCAN-D4": -0.42, "B2GP-PLYP-D3(BJ)": -0.19, "CCSD(T)": 0.1}, {"member": "e⁻ + FeI(CO)2 → Fe(CO)2 + I⁻", "note": "In the reference determinant of CCSD(T), Fe(CO)2 is a mixture of spins (⟨S²⟩ is 2.26, against 2.00 for a pure triplet), which makes CCSD(T) and B2GP-PLYP-D3(BJ) less sure.", "ωB97M-V": 0.11, "PBE0-D3(BJ)": 0.12, "r²SCAN-D4": 0.18, "B2GP-PLYP-D3(BJ)": -0.47, "CCSD(T)": -0.14}, {"member": "e⁻ + RuI(CO)2 → Ru(CO)2 + I⁻", "ωB97M-V": -0.11, "PBE0-D3(BJ)": -0.04, "r²SCAN-D4": -0.05, "B2GP-PLYP-D3(BJ)": -0.24, "CCSD(T)": -0.25}, {"member": "e⁻ + CoI(CO)2 → Co(CO)2 + I⁻", "note": "The double hybrid lies 0.76 eV outside the other functionals' range for this value. Either side may be wrong, as where one determinant describes a species badly. In the reference determinant of B2GP-PLYP-D3(BJ), Co(CO)2 is a mixture of spins (⟨S²⟩ is 0.92, against 0.75 for a pure doublet), which makes B2GP-PLYP-D3(BJ) less sure.", "ωB97M-V": -0.18, "PBE0-D3(BJ)": -0.15, "r²SCAN-D4": -0.26, "B2GP-PLYP-D3(BJ)": -1.02, "CCSD(T)": -0.44}, {"member": "e⁻ + RhI(CO)2 → Rh(CO)2 + I⁻", "ωB97M-V": -0.39, "PBE0-D3(BJ)": -0.3, "r²SCAN-D4": -0.25, "B2GP-PLYP-D3(BJ)": -0.24, "CCSD(T)": -0.25}, {"member": "e⁻ + IrI(CO)2 → Ir(CO)2 + I⁻", "ωB97M-V": -0.37, "PBE0-D3(BJ)": -0.06, "r²SCAN-D4": 0.03, "B2GP-PLYP-D3(BJ)": 0.04, "CCSD(T)": -0.12}], "agreement": {"margin": 0.05, "all methods": {"on_each_member's_sign": {"agree": 2, "disagree": 2, "too_close_to_tell": 2}, "on_each_pair's_order": {"agree": 2, "disagree": 11, "too_close_to_tell": 2}}, "PBE0-D3(BJ) against ωB97M-V": {"on_each_member's_sign": {"agree": 4, "disagree": 0, "too_close_to_tell": 2}, "on_each_pair's_order": {"agree": 9, "disagree": 2, "too_close_to_tell": 4}, "mean_difference": 0.03, "mean_absolute_difference_as_percent_of_the_mean_size": 57.1, "mean_absolute_difference_in_changes_between_members_as_percent_of_their_mean_size": 69.5}, "r²SCAN-D4 against ωB97M-V": {"on_each_member's_sign": {"agree": 3, "disagree": 1, "too_close_to_tell": 2}, "on_each_pair's_order": {"agree": 6, "disagree": 7, "too_close_to_tell": 2}, "mean_difference": -0.0233, "mean_absolute_difference_as_percent_of_the_mean_size": 100.7, "mean_absolute_difference_in_changes_between_members_as_percent_of_their_mean_size": 126.1}, "B2GP-PLYP-D3(BJ) against ωB97M-V": {"on_each_member's_sign": {"agree": 3, "disagree": 2, "too_close_to_tell": 1}, "on_each_pair's_order": {"agree": 4, "disagree": 7, "too_close_to_tell": 4}, "mean_difference": -0.248, "mean_absolute_difference_as_percent_of_the_mean_size": 177.6, "mean_absolute_difference_in_changes_between_members_as_percent_of_their_mean_size": 175.8}, "CCSD(T) against ωB97M-V": {"on_each_member's_sign": {"agree": 5, "disagree": 1}, "on_each_pair's_order": {"agree": 9, "disagree": 3, "too_close_to_tell": 3}, "mean_difference": -0.0783, "mean_absolute_difference_as_percent_of_the_mean_size": 85.0, "mean_absolute_difference_in_changes_between_members_as_percent_of_their_mean_size": 75.6}}}, {"quantity": "the threshold at 0 K of dissociative ionisation, in eV", "methods_and_checks": ["A threshold is the least energy that an electron has to bring for the parts at rest, with no barrier or resonance calculated, and a negative one means that the step gives out energy. Single points in PySCF, in a triple-zeta basis with diffuse functions (quadruple zeta for CCSD(T)), on ωB97X-D3(BJ) structures, with a shared spin–orbit shift and, unless the value is vertical, zero-point energy. A member may never have been made. Each ion has the lowest form that any start reached. Other isomers weren't searched for, and may lie lower. The check that follows covers only the members that are marked as within it. On 16 measured thresholds of dissociative ionisation (of halomethanes, three hydrides and three carbonyls), ωB97M-V is off by a mean of 0.25 eV (2.1%), which passes the limit of 3% that was set beforehand, as do its trends."], "members": [{"member": "e⁻ + MnI(CO)2 → Mn(CO)2⁺ + I + 2 e⁻", "note": "In the reference determinant of B2GP-PLYP-D3(BJ), MnI(CO)2 is a mixture of spins (⟨S²⟩ is 6.57, against 6.00 for a pure quintet), which makes B2GP-PLYP-D3(BJ) less sure.", "ωB97M-V": 9.39, "PBE0-D3(BJ)": 9.6, "r²SCAN-D4": 9.79, "B2GP-PLYP-D3(BJ)": 9.22, "CCSD(T)": 9.57}, {"member": "e⁻ + FeI(CO)2 → Fe(CO)2⁺ + I + 2 e⁻", "ωB97M-V": 9.31, "PBE0-D3(BJ)": 9.5, "r²SCAN-D4": 9.82, "B2GP-PLYP-D3(BJ)": 9.27, "CCSD(T)": 9.45}, {"member": "e⁻ + RuI(CO)2 → Ru(CO)2⁺ + I + 2 e⁻", "ωB97M-V": 10.02, "PBE0-D3(BJ)": 10.37, "r²SCAN-D4": 10.55, "B2GP-PLYP-D3(BJ)": 10.49, "CCSD(T)": 10.32}, {"member": "e⁻ + CoI(CO)2 → Co(CO)2⁺ + I + 2 e⁻", "ωB97M-V": 9.4, "PBE0-D3(BJ)": 9.67, "r²SCAN-D4": 10.08, "B2GP-PLYP-D3(BJ)": 9.64, "CCSD(T)": 9.65}, {"member": "e⁻ + RhI(CO)2 → Rh(CO)2⁺ + I + 2 e⁻", "note": "The methods disagree on the spin of Rh(CO)2⁺: the triplet is lower in ωB97M-V, by up to 0.08 eV. The relaxed Rh(CO)2⁺ is taken as the singlet in every method.", "ωB97M-V": 10.19, "PBE0-D3(BJ)": 10.52, "r²SCAN-D4": 10.76, "B2GP-PLYP-D3(BJ)": 10.66, "CCSD(T)": 10.48}, {"member": "e⁻ + IrI(CO)2 → Ir(CO)2⁺ + I + 2 e⁻", "note": "The triplet of Ir(CO)2⁺ lies too close to its singlet to be sure of its spin.", "ωB97M-V": 11.04, "PBE0-D3(BJ)": 11.36, "r²SCAN-D4": 11.54, "B2GP-PLYP-D3(BJ)": 11.47, "CCSD(T)": 11.26}], "agreement": {"margin": 0.05, "all methods": {"on_each_member's_sign": {"agree": 6, "disagree": 0}, "on_each_pair's_order": {"agree": 13, "disagree": 0, "too_close_to_tell": 2}}, "PBE0-D3(BJ) against ωB97M-V": {"on_each_member's_sign": {"agree": 6, "disagree": 0}, "on_each_pair's_order": {"agree": 14, "disagree": 0, "too_close_to_tell": 1}, "mean_difference": 0.278, "mean_absolute_difference_as_percent_of_the_mean_size": 2.8, "mean_absolute_difference_in_changes_between_members_as_percent_of_their_mean_size": 10.4}, "r²SCAN-D4 against ωB97M-V": {"on_each_member's_sign": {"agree": 6, "disagree": 0}, "on_each_pair's_order": {"agree": 13, "disagree": 0, "too_close_to_tell": 2}, "mean_difference": 0.532, "mean_absolute_difference_as_percent_of_the_mean_size": 5.4, "mean_absolute_difference_in_changes_between_members_as_percent_of_their_mean_size": 14.0}, "B2GP-PLYP-D3(BJ) against ωB97M-V": {"on_each_member's_sign": {"agree": 6, "disagree": 0}, "on_each_pair's_order": {"agree": 13, "disagree": 0, "too_close_to_tell": 2}, "mean_difference": 0.233, "mean_absolute_difference_as_percent_of_the_mean_size": 3.1, "mean_absolute_difference_in_changes_between_members_as_percent_of_their_mean_size": 42.2}, "CCSD(T) against ωB97M-V": {"on_each_member's_sign": {"agree": 6, "disagree": 0}, "on_each_pair's_order": {"agree": 14, "disagree": 0, "too_close_to_tell": 1}, "mean_difference": 0.23, "mean_absolute_difference_as_percent_of_the_mean_size": 2.3, "mean_absolute_difference_in_changes_between_members_as_percent_of_their_mean_size": 9.9}}}, {"quantity": "the threshold at 0 K of dissociative attachment, with the electron on what remains, in eV", "methods_and_checks": ["A threshold is the least energy that an electron has to bring for the parts at rest, with no barrier or resonance calculated, and a negative one means that the step gives out energy. Single points in PySCF, in a triple-zeta basis with diffuse functions (quadruple zeta for CCSD(T)), on ωB97X-D3(BJ) structures, with a shared spin–orbit shift and, unless the value is vertical, zero-point energy. A member may never have been made. Each ion has the lowest form that any start reached. Other isomers weren't searched for, and may lie lower. Thresholds of attachment aren't checked against measurements."], "members": [{"member": "e⁻ + MnI(CO)2 → Mn(CO)2⁻ + I", "note": "The methods disagree on the spin of Mn(CO)2⁻: the quintet is lower in ωB97M-V, by up to 0.03 eV. The relaxed Mn(CO)2⁻ is taken as the triplet in every method. In the reference determinant of B2GP-PLYP-D3(BJ), MnI(CO)2 is a mixture of spins (⟨S²⟩ is 6.57, against 6.00 for a pure quintet), which makes B2GP-PLYP-D3(BJ) less sure. Its own record has more doubts.", "ωB97M-V": 2.53, "PBE0-D3(BJ)": 2.24, "r²SCAN-D4": 1.9, "B2GP-PLYP-D3(BJ)": 2.45, "CCSD(T)": 2.43}, {"member": "e⁻ + FeI(CO)2 → Fe(CO)2⁻ + I", "note": "The methods disagree on the spin of Fe(CO)2⁻: the quartet is lower in r²SCAN-D4, by up to 0.31 eV. The relaxed Fe(CO)2⁻ is taken as the doublet in every method. In ωB97M-V, Fe(CO)2⁻ is a mixture of spins (⟨S²⟩ is 2.08, against 0.75 for a pure doublet), and no energy is corrected for that.", "ωB97M-V": 2.16, "PBE0-D3(BJ)": 2.06, "r²SCAN-D4": 1.96, "B2GP-PLYP-D3(BJ)": 2.29, "CCSD(T)": 1.96}, {"member": "e⁻ + RuI(CO)2 → Ru(CO)2⁻ + I", "ωB97M-V": 1.63, "PBE0-D3(BJ)": 1.56, "r²SCAN-D4": 1.45, "B2GP-PLYP-D3(BJ)": 1.3, "CCSD(T)": 1.36}, {"member": "e⁻ + CoI(CO)2 → Co(CO)2⁻ + I", "note": "The methods disagree on the spin of Co(CO)2⁻: the triplet is lower in B2GP-PLYP-D3(BJ), by up to 0.11 eV. The relaxed Co(CO)2⁻ is taken as the singlet in every method. In ωB97M-V, Co(CO)2⁻ is a mixture of spins (⟨S²⟩ is 1.20, against 0.00 for a pure singlet), and no energy is corrected for that.", "ωB97M-V": 2.06, "PBE0-D3(BJ)": 1.94, "r²SCAN-D4": 1.71, "B2GP-PLYP-D3(BJ)": 2.35, "CCSD(T)": 1.87}, {"member": "e⁻ + RhI(CO)2 → Rh(CO)2⁻ + I", "ωB97M-V": 0.72, "PBE0-D3(BJ)": 0.65, "r²SCAN-D4": 0.53, "B2GP-PLYP-D3(BJ)": 0.15, "CCSD(T)": 0.46}, {"member": "e⁻ + IrI(CO)2 → Ir(CO)2⁻ + I", "ωB97M-V": 0.93, "PBE0-D3(BJ)": 0.87, "r²SCAN-D4": 0.78, "B2GP-PLYP-D3(BJ)": 0.58, "CCSD(T)": 0.67}], "agreement": {"margin": 0.05, "all methods": {"on_each_member's_sign": {"agree": 6, "disagree": 0}, "on_each_pair's_order": {"agree": 13, "disagree": 2}}, "PBE0-D3(BJ) against ωB97M-V": {"on_each_member's_sign": {"agree": 6, "disagree": 0}, "on_each_pair's_order": {"agree": 15, "disagree": 0}, "mean_difference": -0.118, "mean_absolute_difference_as_percent_of_the_mean_size": 7.1, "mean_absolute_difference_in_changes_between_members_as_percent_of_their_mean_size": 10.1}, "r²SCAN-D4 against ωB97M-V": {"on_each_member's_sign": {"agree": 6, "disagree": 0}, "on_each_pair's_order": {"agree": 14, "disagree": 1}, "mean_difference": -0.283, "mean_absolute_difference_as_percent_of_the_mean_size": 16.9, "mean_absolute_difference_in_changes_between_members_as_percent_of_their_mean_size": 22.2}, "B2GP-PLYP-D3(BJ) against ωB97M-V": {"on_each_member's_sign": {"agree": 6, "disagree": 0}, "on_each_pair's_order": {"agree": 14, "disagree": 1}, "mean_difference": -0.152, "mean_absolute_difference_as_percent_of_the_mean_size": 17.4, "mean_absolute_difference_in_changes_between_members_as_percent_of_their_mean_size": 45.5}, "CCSD(T) against ωB97M-V": {"on_each_member's_sign": {"agree": 6, "disagree": 0}, "on_each_pair's_order": {"agree": 15, "disagree": 0}, "mean_difference": -0.213, "mean_absolute_difference_as_percent_of_the_mean_size": 12.8, "mean_absolute_difference_in_changes_between_members_as_percent_of_their_mean_size": 8.5}}}]}